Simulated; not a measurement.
{"material": "amorphous AlGaO₃ on monolayer MoTe₂", "family": "amorphous insulators on monolayer channels", "design": {"channel": "MoTe2", "host": "Al", "guest": "Ga", "share": 0.5, "nitrogen": 0}, "what": "one periodic stack of amorphous AlGaO₃ and monolayer MoTe₂, with two interfaces", "formula": "Al34Ga34Mo12H8O106Te24", "method": "A stack is periodic, with one perfect trigonal prismatic sheet of 12 formula units between the two faces of a film of the insulator. The film was melted and quenched alone by the learned potential PET-MAD, with every mass set to 25 u, and four hydrogens on each face, which extra anions balance (two H₂O in an oxide). Restraints kept it within 21 Å, the anions apart, and each hydrogen on an anion near its face. That potential, with D3's dispersion, laid the sheet on the film and set the stack's height. Then r²SCAN+rVV10 relaxed its atoms for up to about eight steps at Γ, and r²SCAN at one other k-point lined up the sheet and the film's middle by the potentials at their atoms. The insulator's edges are medians over 6 cells of the glass alone, which PET-MAD quenched and r²SCAN relaxed. They are from PBE0 with 1/ε∞ of exact exchange, in one snapshot of PET-MAD's zero-point and 300 K vibrations. The sheet is cut from the 2H crystal, as r²SCAN+rVV10 relaxes that. Its edges are the free sheet's in HSE06, each moved as spin–orbit coupling moves r²SCAN's. The code is our DFT code, but for the crystal, the spin–orbit shifts and the glass's ε∞, which are VASP's.", "check_against_measurements": {"summary": "This method failed its check, against 20 barriers for holes by photoemission on MoS₂ and WS₂ of one or more layers. A change of insulator was 1.31 eV off (root mean square), where 0.5 was allowed and predicting no change gives 1.28. The values were 1.0 eV off, and the worst, one each of TiO₂ and ZnO, 2.5 eV. Three changes of channel on silica were 0.95 eV off, against 0.57. Six conduction edges by internal photoemission were from 0.4 eV too low to 1.4 eV too high. These figures are from before hydrogen was tethered to the anions in the melt. The channel's gap, which the barrier for electrons subtracts, is unchecked, as are the density, the permittivity and the bonds.", "properties": {}}, "caveats": ["The barriers rest on the dipoles of the film's faces, which the potential and the assumed amount of hydrogen set, and the standard errors leave that out. The potential feels no long-range field, and nothing keeps a film unpolarised. So a stack's barriers are for the film's middle, between faces whose own can differ by 2 eV. An insulator that is grown on a sheet may meet it quite differently, and its screening of the sheet's gap isn't included.", "A stack has a gap if r²SCAN gives it over 0.3 eV at its one k-point. The others are averaged in, and the mean is unsound if they are the majority.", "By our own rule, a cell is partly crystallised if its cations' strongest Bragg peak is over half a perfect crystal's. Glassy ones have 0.15 to 0.4 of it, and some lie between.", "The hybrid's gaps of these glasses can miss those of real films by about 2 eV either way. Silica's is 9.9 eV against a measured 8.9 (Afanas'ev and Stesmans, 2000).", "The quick quench leaves defects in some films, such as molecules of water, or silicon with under four anions."], "this_stack": {"electron_barrier_ev": 0.391, "hole_barrier_ev": 4.063, "r2scan_gap_at_one_k_point_ev": 1.478}, "mean_of_all_stacks": {"electron_barrier_ev": 0.5, "hole_barrier_ev": 3.954, "percent_with_a_gap": 100.0}, "partly_crystallised": false, "strongest_bragg_peak_of_the_cations": 0.168, "closest_pair_across_without_hydrogen": {"atoms": "Te–O", "angstrom": 2.9}, "hydrogens_on_no_anion": 0, "oxygens_with_two_or_more_hydrogens": 0, "quench_ps": 15.9, "structure_from_learned_potential": {"lattice_angstrom": [[12.271, 0.0, 0.0], [-6.135, 10.627, 0.0], [0.0, 0.0, 25.164]], "sites_fractional": [["Mo", 0.1126, 0.647, 0.0615], ["Te", 0.7827, 0.3125, 0.9893], ["Te", 0.7784, 0.3149, 0.1337], ["Mo", 0.2804, 0.9803, 0.0611], ["Te", 0.9458, 0.647, 0.9893], ["Te", 0.9398, 0.6421, 0.1299], ["Mo", 0.1146, 0.1476, 0.0634], ["Te", 0.7801, 0.8151, 0.9905], ["Te", 0.7809, 0.8131, 0.134], ["Mo", 0.2802, 0.4806, 0.0633], ["Te", 0.9471, 0.1506, 0.9946], ["Te", 0.9474, 0.1481, 0.1349], ["Mo", 0.4482, 0.815, 0.0617], ["Te", 0.1112, 0.4779, 0.9926], ["Te", 0.1146, 0.4839, 0.1351], ["Mo", 0.4467, 0.3144, 0.0615], ["Te", 0.1127, 0.9814, 0.9905], ["Te", 0.1135, 0.978, 0.1333], ["Mo", 0.6144, 0.6471, 0.0623], ["Te", 0.2786, 0.3137, 0.9909], ["Te", 0.2813, 0.3142, 0.1344], ["Mo", 0.7795, 0.9802, 0.0634], ["Te", 0.4476, 0.6466, 0.9917], ["Te", 0.448, 0.6487, 0.1336], ["Mo", 0.6156, 0.1474, 0.0614], ["Te", 0.2802, 0.8128, 0.9896], ["Te", 0.28, 0.8136, 0.1322], ["Mo", 0.7761, 0.477, 0.0591], ["Te", 0.4483, 0.1473, 0.9902], ["Te", 0.4476, 0.1469, 0.1322], ["Mo", 0.9455, 0.8136, 0.0613], ["Te", 0.6114, 0.4807, 0.9889], ["Te", 0.6141, 0.4792, 0.133], ["Mo", 0.9464, 0.3162, 0.0646], ["Te", 0.6159, 0.9804, 0.9901], ["Te", 0.613, 0.9809, 0.1342], ["O", 0.0761, 0.0742, 0.5612], ["Ga", 0.7698, 0.9118, 0.4437], ["Al", 0.9842, 0.581, 0.2666], ["Ga", 0.5403, 0.2033, 0.5018], ["O", 0.4554, 0.7197, 0.449], ["O", 0.95, 0.7976, 0.5352], ["O", 0.286, 0.0061, 0.6627], ["Ga", 0.6582, 0.492, 0.4429], ["O", 0.4943, 0.0744, 0.4506], ["O", 0.27, 0.2087, 0.2911], ["Al", 0.5817, 0.3626, 0.8368], ["O", 0.3881, 0.2052, 0.4776], ["Ga", 0.4627, 0.8798, 0.3104], ["Ga", 0.9116, 0.0432, 0.552], ["Al", 0.9168, 0.2471, 0.5898], ["O", 0.7336, 0.9408, 0.8105], ["Al", 0.8865, 0.5155, 0.8358], ["Ga", 0.5843, 0.9706, 0.7328], ["Al", 0.5214, 0.5732, 0.8343], ["O", 0.4649, 0.1449, 0.3302], ["Ga", 0.9139, 0.7629, 0.7627], ["Ga", 0.2488, 0.4736, 0.7778], ["Al", 0.1465, 0.5936, 0.857], ["Al", 0.1892, 0.6561, 0.3648], ["O", 0.0929, 0.0982, 0.6751], ["Al", 0.178, 0.3918, 0.3835], ["Ga", 0.4247, 0.3707, 0.6492], ["O", 0.904, 0.1807, 0.5248], ["Ga", 0.1297, 0.2165, 0.7347], ["O", 0.6109, 0.3733, 0.7664], ["O", 0.0317, 0.6838, 0.6253], ["O", 0.4895, 0.9369, 0.8461], ["O", 0.3083, 0.2234, 0.6014], ["O", 0.0386, 0.619, 0.5206], ["O", 0.9839, 0.082, 0.7711], ["O", 0.6694, 0.9829, 0.464], ["Ga", 0.9917, 0.9252, 0.3133], ["Al", 0.0675, 0.1056, 0.4254], ["Ga", 0.6825, 0.3131, 0.625], ["O", 0.2606, 0.3387, 0.6677], ["O", 0.2772, 0.5949, 0.885], ["Al", 0.3354, 0.914, 0.6986], ["O", 0.5525, 0.4383, 0.2903], ["Ga", 0.4571, 0.6398, 0.7196], ["O", 0.0158, 0.5366, 0.6963], ["O", 0.8782, 0.0872, 0.6167], ["O", 0.0617, 0.33, 0.7151], ["O", 0.1404, 0.9395, 0.2819], ["O", 0.7323, 0.5556, 0.3787], ["Ga", 0.4186, 0.1442, 0.4063], ["O", 0.9992, 0.5375, 0.8825], ["Ga", 0.541, 0.6439, 0.4283], ["Al", 0.6149, 0.193, 0.3036], ["O", 0.3261, 0.9539, 0.7669], ["Al", 0.0843, 0.9549, 0.5254], ["O", 0.5138, 0.509, 0.7012], ["O", 0.6454, 0.2991, 0.2505], ["O", 0.4645, 0.4085, 0.8467], ["Ga", 0.4596, 0.0538, 0.8119], ["Ga", 0.3878, 0.1363, 0.6153], ["O", 0.9161, 0.0745, 0.4415], ["Al", 0.3626, 0.6896, 0.505], ["O", 0.8156, 0.7961, 0.3061], ["O", 0.3993, 0.283, 0.3815], ["O", 0.2185, 0.7557, 0.8336], ["O", 0.9843, 0.6664, 0.7952], ["O", 0.847, 0.58, 0.2911], ["O", 0.6651, 0.6207, 0.7996], ["O", 0.5968, 0.9245, 0.5891], ["O", 0.213, 0.7606, 0.713], ["O", 0.7671, 0.5012, 0.614], ["O", 0.5074, 0.4797, 0.5923], ["O", 0.945, 0.0629, 0.8912], ["Al", 0.071, 0.5688, 0.4556], ["Al", 0.6768, 0.8043, 0.3232], ["Ga", 0.3973, 0.371, 0.3198], ["Al", 0.8086, 0.1405, 0.467], ["O", 0.0705, 0.7028, 0.2202], ["O", 0.0847, 0.3033, 0.6067], ["O", 0.3489, 0.9174, 0.278], ["O", 0.8202, 0.9018, 0.516], ["O", 0.9366, 0.3973, 0.5667], ["O", 0.6005, 0.1216, 0.7635], ["O", 0.9816, 0.8054, 0.3682], ["O", 0.6483, 0.3404, 0.5495], ["Ga", 0.7046, 0.2957, 0.7512], ["Al", 0.7578, 0.309, 0.4156], ["O", 0.5159, 0.808, 0.7601], ["O", 0.9582, 0.433, 0.2537], ["O", 0.1243, 0.5048, 0.7981], ["Ga", 0.3197, 0.2417, 0.8158], ["O", 0.5023, 0.488, 0.4567], ["O", 0.2669, 0.9984, 0.3815], ["Al", 0.1165, 0.1818, 0.3062], ["O", 0.7124, 0.739, 0.4498], ["O", 0.6895, 0.6817, 0.5733], ["O", 0.5189, 0.9312, 0.3805], ["O", 0.1313, 0.509, 0.3986], ["O", 0.3804, 0.4984, 0.2669], ["O", 0.7447, 0.5697, 0.505], ["Al", 0.147, 0.6595, 0.6588], ["O", 0.7853, 0.1805, 0.3988], ["Ga", 0.124, 0.8692, 0.4099], ["O", 0.2655, 0.1698, 0.749], ["Al", 0.8269, 0.9825, 0.7485], ["O", 0.0999, 0.6727, 0.3161], ["O", 0.3398, 0.4705, 0.3661], ["O", 0.3829, 0.8467, 0.5012], ["O", 0.0833, 0.8794, 0.7465], ["O", 0.9016, 0.8389, 0.8328], ["Ga", 0.6913, 0.4394, 0.3131], ["Ga", 0.1818, 0.813, 0.2666], ["Al", 0.7865, 0.7417, 0.5162], ["O", 0.4771, 0.9302, 0.6765], ["O", 0.18, 0.8896, 0.5461], ["Al", 0.175, 0.4217, 0.6608], ["O", 0.519, 0.273, 0.6499], ["Ga", 0.7133, 0.0409, 0.6299], ["Ga", 0.4203, 0.6205, 0.3198], ["O", 0.176, 0.5503, 0.6225], ["Al", 0.538, 0.6407, 0.5959], ["Al", 0.1544, 0.1981, 0.6169], ["O", 0.1443, 0.7234, 0.4208], ["O", 0.4407, 0.0739, 0.5613], ["Al", 0.5051, 0.9306, 0.4508], ["O", 0.0981, 0.3023, 0.3287], ["O", 0.8175, 0.6225, 0.7155], ["O", 0.9004, 0.4468, 0.4499], ["O", 0.572, 0.6635, 0.3566], ["O", 0.281, 0.5451, 0.7088], ["Al", 0.4607, 0.809, 0.6185], ["O", 0.3343, 0.7054, 0.3347], ["Al", 0.6839, 0.0381, 0.3652], ["O", 0.7197, 0.3202, 0.3467], ["O", 0.4163, 0.5769, 0.7903], ["Al", 0.8426, 0.6811, 0.3411], ["O", 0.4336, 0.6793, 0.5633], ["O", 0.5501, 0.7971, 0.2855], ["Al", 0.0407, 0.7353, 0.5603], ["O", 0.1837, 0.2756, 0.4328], ["O", 0.7342, 0.2307, 0.487], ["O", 0.6301, 0.3316, 0.441], ["Ga", 0.9975, 0.4236, 0.7478], ["Al", 0.153, 0.7893, 0.775], ["Ga", 0.0037, 0.0156, 0.8357], ["O", 0.6388, 0.0648, 0.3017], ["O", 0.1802, 0.0952, 0.8519], ["Ga", 0.1777, 0.0271, 0.7089], ["Ga", 0.8168, 0.389, 0.518], ["O", 0.3097, 0.8026, 0.6076], ["Al", 0.3337, 0.9089, 0.5536], ["Ga", 0.1003, 0.5239, 0.5585], ["Al", 0.7413, 0.791, 0.8147], ["O", 0.753, 0.206, 0.613], ["O", 0.8031, 0.8287, 0.7439], ["O", 0.7406, 0.0246, 0.7045], ["O", 0.0941, 0.9832, 0.4566], ["O", 0.514, 0.7133, 0.6543], ["Ga", 0.8803, 0.5486, 0.6695], ["O", 0.456, 0.196, 0.8373], ["Al", 0.6649, 0.5164, 0.569], ["O", 0.7435, 0.9327, 0.367], ["O", 0.774, 0.3653, 0.6882], ["O", 0.858, 0.3839, 0.7891], ["O", 0.2158, 0.3164, 0.7967], ["O", 0.0027, 0.0583, 0.263], ["Ga", 0.6521, 0.5303, 0.7372], ["Ga", 0.3598, 0.3253, 0.4451], ["O", 0.2014, 0.5638, 0.499], ["Ga", 0.2956, 0.0662, 0.3104], ["Al", 0.565, 0.8534, 0.8278], ["O", 0.0686, 0.0666, 0.3583], ["O", 0.7325, 0.4511, 0.8606], ["O", 0.5942, 0.7355, 0.8577], ["H", 0.9275, 0.0566, 0.2509], ["H", 0.9935, 0.3924, 0.2745], ["H", 0.5746, 0.3056, 0.2379], ["H", 0.4517, 0.521, 0.2439], ["H", 0.3094, 0.8096, 0.8393], ["H", 0.8612, 0.045, 0.8823], ["H", 0.1886, 0.0876, 0.8899], ["H", 0.2635, 0.5229, 0.9053]]}, "structure_after_r2scan": {"lattice_angstrom": [[12.271, 0.0, 0.0], [-6.135, 10.627, 0.0], [0.0, 0.0, 25.164]], "sites_fractional": [["Mo", 0.0962, 0.5879, 0.0626], ["Te", 0.7481, 0.2543, 0.9869], ["Te", 0.7458, 0.254, 0.1378], ["Mo", 0.2307, 0.9059, 0.0624], ["Te", 0.9117, 0.5869, 0.9979], ["Te", 0.9093, 0.5825, 0.1261], ["Mo", 0.0959, 0.0883, 0.0626], ["Te", 0.7488, 0.7559, 0.9884], ["Te", 0.747, 0.752, 0.1387], ["Mo", 0.23, 0.4049, 0.0621], ["Te", 0.9085, 0.0878, 0.0014], ["Te", 0.9127, 0.0878, 0.128], ["Mo", 0.4151, 0.7726, 0.0615], ["Te", 0.0782, 0.4206, 0.988], ["Te", 0.0827, 0.4234, 0.1381], ["Mo", 0.4123, 0.2711, 0.0618], ["Te", 0.0789, 0.9214, 0.9879], ["Te", 0.0807, 0.9218, 0.1372], ["Mo", 0.5982, 0.5875, 0.0623], ["Te", 0.2447, 0.254, 0.9873], ["Te", 0.2463, 0.2551, 0.137], ["Mo", 0.7274, 0.9015, 0.0645], ["Te", 0.4153, 0.5882, 0.9983], ["Te", 0.4147, 0.5888, 0.1264], ["Mo", 0.5979, 0.0877, 0.0621], ["Te", 0.2457, 0.7549, 0.9878], ["Te", 0.2493, 0.7556, 0.1361], ["Mo", 0.7269, 0.4011, 0.0614], ["Te", 0.4141, 0.0882, 0.9973], ["Te", 0.4146, 0.0893, 0.1268], ["Mo", 0.9132, 0.77, 0.0632], ["Te", 0.5792, 0.4204, 0.9869], ["Te", 0.5787, 0.4199, 0.1364], ["Mo", 0.9133, 0.2739, 0.0641], ["Te", 0.5828, 0.9214, 0.9874], ["Te", 0.5779, 0.9215, 0.138], ["O", 0.0828, 0.0859, 0.5612], ["Ga", 0.772, 0.9207, 0.4434], ["Al", 0.981, 0.5891, 0.2647], ["Ga", 0.5436, 0.2156, 0.5016], ["O", 0.4612, 0.7298, 0.4483], ["O", 0.9564, 0.8089, 0.5349], ["O", 0.2928, 0.018, 0.6631], ["Ga", 0.6636, 0.5034, 0.4439], ["O", 0.5, 0.0875, 0.4501], ["O", 0.2756, 0.2163, 0.292], ["Al", 0.5892, 0.3735, 0.8374], ["O", 0.3928, 0.2164, 0.4779], ["Ga", 0.4644, 0.8911, 0.3103], ["Ga", 0.9184, 0.0549, 0.5514], ["Al", 0.9245, 0.2591, 0.5897], ["O", 0.7417, 0.9523, 0.8104], ["Al", 0.8954, 0.5273, 0.8368], ["Ga", 0.5908, 0.9806, 0.7338], ["Al", 0.5313, 0.5846, 0.8352], ["O", 0.4693, 0.1545, 0.3301], ["Ga", 0.9209, 0.774, 0.7633], ["Ga", 0.2598, 0.4894, 0.783], ["Al", 0.1555, 0.6039, 0.8576], ["Al", 0.1902, 0.6652, 0.3632], ["O", 0.1019, 0.1121, 0.6748], ["Al", 0.1859, 0.4049, 0.3845], ["Ga", 0.4327, 0.3826, 0.649], ["O", 0.9118, 0.1929, 0.5244], ["Ga", 0.1369, 0.23, 0.7349], ["O", 0.6181, 0.3848, 0.7665], ["O", 0.0375, 0.6949, 0.6255], ["O", 0.4973, 0.9487, 0.8445], ["O", 0.3153, 0.235, 0.6008], ["O", 0.0483, 0.6322, 0.521], ["O", 0.9919, 0.0933, 0.7703], ["O", 0.6738, 0.9933, 0.4646], ["Ga", 0.9943, 0.9362, 0.3122], ["Al", 0.0713, 0.116, 0.425], ["Ga", 0.6889, 0.3245, 0.625], ["O", 0.2697, 0.3529, 0.6664], ["O", 0.2823, 0.5854, 0.8754], ["Al", 0.3415, 0.9256, 0.6992], ["O", 0.5566, 0.4532, 0.2926], ["Ga", 0.4633, 0.6488, 0.7193], ["O", 0.0211, 0.5455, 0.6962], ["O", 0.8848, 0.0991, 0.6162], ["O", 0.0663, 0.3391, 0.7142], ["O", 0.1416, 0.9469, 0.2819], ["O", 0.7379, 0.5671, 0.3804], ["Ga", 0.4211, 0.1538, 0.4054], ["O", 0.0089, 0.5496, 0.8826], ["Ga", 0.5436, 0.6511, 0.4271], ["Al", 0.6199, 0.2045, 0.3037], ["O", 0.3318, 0.9658, 0.7671], ["Al", 0.0907, 0.9666, 0.5251], ["O", 0.5238, 0.5211, 0.7002], ["O", 0.6535, 0.3152, 0.2525], ["O", 0.4723, 0.4196, 0.8463], ["Ga", 0.4666, 0.0661, 0.8118], ["Ga", 0.3932, 0.147, 0.6151], ["O", 0.9195, 0.0843, 0.4412], ["Al", 0.3698, 0.7016, 0.5042], ["O", 0.8192, 0.8067, 0.3062], ["O", 0.4062, 0.2951, 0.3823], ["O", 0.2252, 0.7663, 0.8335], ["O", 0.9914, 0.6788, 0.7954], ["O", 0.8473, 0.59, 0.2919], ["O", 0.6752, 0.6329, 0.8002], ["O", 0.6036, 0.9375, 0.5898], ["O", 0.2181, 0.7725, 0.7129], ["O", 0.7734, 0.5125, 0.6143], ["O", 0.5141, 0.4913, 0.592], ["O", 0.9943, 0.0994, 0.8913], ["Al", 0.0773, 0.5808, 0.4555], ["Al", 0.681, 0.8159, 0.3218], ["Ga", 0.4006, 0.3798, 0.3198], ["Al", 0.8139, 0.15, 0.4668], ["O", 0.0601, 0.7125, 0.2182], ["O", 0.0921, 0.3159, 0.6066], ["O", 0.3462, 0.9266, 0.279], ["O", 0.8259, 0.9131, 0.5158], ["O", 0.9436, 0.4091, 0.5664], ["O", 0.6074, 0.133, 0.7628], ["O", 0.9846, 0.8161, 0.3682], ["O", 0.6552, 0.3507, 0.5499], ["Ga", 0.7122, 0.3075, 0.752], ["Al", 0.7629, 0.3194, 0.4161], ["O", 0.5249, 0.8182, 0.7604], ["O", 0.9493, 0.4379, 0.2559], ["O", 0.1313, 0.5188, 0.7972], ["Ga", 0.3274, 0.2539, 0.8157], ["O", 0.5073, 0.4979, 0.4578], ["O", 0.2703, 0.0089, 0.381], ["Al", 0.1224, 0.1926, 0.3063], ["O", 0.7149, 0.7481, 0.4508], ["O", 0.6967, 0.6942, 0.574], ["O", 0.5235, 0.9434, 0.3804], ["O", 0.1365, 0.5206, 0.3989], ["O", 0.3724, 0.5026, 0.2704], ["O", 0.7508, 0.5816, 0.5057], ["Al", 0.1514, 0.6693, 0.6596], ["O", 0.7889, 0.1898, 0.3987], ["Ga", 0.1271, 0.8799, 0.4089], ["O", 0.2742, 0.1835, 0.7483], ["Al", 0.8343, 0.9937, 0.7486], ["O", 0.1029, 0.6793, 0.3129], ["O", 0.3491, 0.4853, 0.3699], ["O", 0.3888, 0.8585, 0.5004], ["O", 0.0902, 0.8927, 0.7473], ["O", 0.9099, 0.8528, 0.8333], ["Ga", 0.6936, 0.4491, 0.3131], ["Ga", 0.179, 0.8197, 0.2635], ["Al", 0.7922, 0.7532, 0.5164], ["O", 0.4824, 0.9393, 0.6777], ["O", 0.1864, 0.9014, 0.546], ["Al", 0.1829, 0.4345, 0.662], ["O", 0.5251, 0.2837, 0.6494], ["Ga", 0.7208, 0.0534, 0.6305], ["Ga", 0.4246, 0.6321, 0.3205], ["O", 0.1829, 0.5622, 0.6231], ["Al", 0.5444, 0.6525, 0.5956], ["Al", 0.1623, 0.2114, 0.6166], ["O", 0.1462, 0.7333, 0.4193], ["O", 0.4461, 0.085, 0.561], ["Al", 0.511, 0.9438, 0.4504], ["O", 0.1101, 0.3163, 0.3294], ["O", 0.8251, 0.6347, 0.7154], ["O", 0.907, 0.4585, 0.4505], ["O", 0.578, 0.6754, 0.356], ["O", 0.2867, 0.555, 0.711], ["Al", 0.4673, 0.821, 0.6187], ["O", 0.3378, 0.7168, 0.3354], ["Al", 0.6886, 0.0489, 0.364], ["O", 0.7212, 0.3299, 0.3483], ["O", 0.4295, 0.5861, 0.7889], ["Al", 0.8447, 0.6917, 0.3415], ["O", 0.4415, 0.6922, 0.5626], ["O", 0.5514, 0.8076, 0.2859], ["Al", 0.0471, 0.7471, 0.5605], ["O", 0.1886, 0.2858, 0.4336], ["O", 0.742, 0.2413, 0.4869], ["O", 0.638, 0.3442, 0.4432], ["Ga", 0.0052, 0.4337, 0.7481], ["Al", 0.1601, 0.8019, 0.7757], ["Ga", 0.0171, 0.0272, 0.8339], ["O", 0.6404, 0.0744, 0.3012], ["O", 0.1944, 0.1035, 0.8505], ["Ga", 0.1848, 0.0399, 0.7093], ["Ga", 0.8222, 0.3982, 0.518], ["O", 0.3177, 0.8152, 0.6069], ["Al", 0.34, 0.9203, 0.5531], ["Ga", 0.1083, 0.535, 0.5586], ["Al", 0.7495, 0.8035, 0.8154], ["O", 0.7607, 0.2184, 0.6134], ["O", 0.8113, 0.8402, 0.7442], ["O", 0.747, 0.0353, 0.7049], ["O", 0.0989, 0.9944, 0.4562], ["O", 0.5183, 0.7232, 0.654], ["Ga", 0.8864, 0.5594, 0.6699], ["O", 0.4646, 0.208, 0.8365], ["Al", 0.6719, 0.5291, 0.5695], ["O", 0.7453, 0.9415, 0.3672], ["O", 0.7787, 0.3767, 0.6885], ["O", 0.8658, 0.3955, 0.789], ["O", 0.2238, 0.3286, 0.7966], ["O", 0.0003, 0.0705, 0.2665], ["Ga", 0.6602, 0.5419, 0.7379], ["Ga", 0.3645, 0.3366, 0.4453], ["O", 0.2088, 0.5755, 0.4989], ["Ga", 0.3009, 0.0701, 0.3084], ["Al", 0.573, 0.8644, 0.8283], ["O", 0.0705, 0.0764, 0.3581], ["O", 0.7407, 0.4612, 0.8602], ["O", 0.6018, 0.7465, 0.8579], ["H", 0.9825, 0.0654, 0.2287], ["H", 0.9992, 0.4049, 0.2707], ["H", 0.5861, 0.3184, 0.234], ["H", 0.4247, 0.5238, 0.2391], ["H", 0.3158, 0.8215, 0.8392], ["H", 0.9145, 0.0962, 0.8898], ["H", 0.1894, 0.1136, 0.8886], ["H", 0.3236, 0.5944, 0.9091]]}, "definitions": "The barrier for holes is the channel's valence edge less the insulator's, and that for electrons is the insulator's conduction edge less the channel's. By our own rule, the glass's valence edge passes over one filled level for every 20 anions, which in oxides usually puts it 0.2 to 0.7 eV under the highest, and with nitrogen can put it further. Its conduction edge passes over up to as many empty levels that are spread over fewer than ten atoms.", "run_times": ["r²SCAN and HSE06 on the channel in our DFT code, 2 runs (3 to 12 atoms): 17 to 235 s each on 16 vCPUs (AMD EPYC, Intel Xeon).", "melt, quench and vibrations of the glass with PET-MAD, 6 runs (125 atoms): 2,563 to 3,198 s each on 4 vCPUs (AMD EPYC).", "r²SCAN relaxation of the glass in our DFT code, 6 runs (125 atoms): 83 to 258 s each on 16 vCPUs (AMD EPYC).", "levels of the glass in our DFT code, once with HSE06 and twice with dielectric-dependent PBE0, 6 runs (125 atoms): 264 to 330 s each on 16 vCPUs (AMD EPYC).", "melt and quench of the film with PET-MAD, 16 runs (182 atoms): 2,465 to 5,825 s each on 4 vCPUs (AMD EPYC).", "relaxation of the sheet on the film with PET-MAD and D3, 16 runs (218 atoms): 410 to 1,453 s each on 4 vCPUs (AMD EPYC).", "r²SCAN+rVV10 relaxation of the stack in our DFT code, 16 runs (218 atoms): 96 to 310 s each on 16 vCPUs (AMD EPYC, Intel Xeon)."]}